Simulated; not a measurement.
{"formula": "CeZrTaN3", "space_group": "P2_1/m", "property": "orbital make-up of the electronic states", "method": {"name": "r²SCAN, with Löwdin's projections of the states", "program": "our DFT code", "known_error": "In our tests on 61 crystals, our DFT code and VASP agreed within 0.05 eV on a centre and 1 point on a share nine times in ten, but another choice of orbitals often changes a share by 10 to 60% of itself, and typically moves a centre by 0.1 eV, or by 0.3 for an early metal's d and 0.7 for a metal's p."}, "notes": ["Our DFT code projects the states on free atoms' orbitals, made orthogonal by Löwdin's method, and our own script averages over energy, so counts and shares are approximate.", "A shell's centre is the mean energy of the middle 80% of its filled states, over all its element's atoms, and its marks are the means around their 10% and 90% points. Its count includes its share of the bonds, so a formally empty shell has one too.", "What a shell has below the lowest energy that is counted, as in the 2s bands of N, O and F, is left out, so its count can be short.", "Energies are from the Fermi level, and states are counted down to −12 eV. A shell may have gaps between its marks, so its centre is a mean and needn't be a level. Weight in a distant band can pull a mark far out, and the centre too.", "Densities of states are of both spins, and are converged to about 5%, except beside narrow peaks and in dips. Those at the Fermi level are averaged over about 0.1 eV, so beside a steep edge they take in its tail.", "The rest of the states lies in shells that aren't named, such as most elements' outer s, or in no orbital, as between the atoms. Most metals' empty p shells aren't projected on, so their neighbours' counts and shares take in part of that weight.", "The d shell of Ce is wide enough to take in part of the neighbours' states, so its weight in the filled states and at the Fermi level can be too high.", "These states are calculated without spin–orbit coupling, which would split Ce 4f and Ta 5d.", "The remaining notes are on the crystal's structure and ground state.", "r²SCAN leaves the 4f electron of trivalent Ce at the Fermi level, which can make an insulator a metal. A partly filled 4f shell has several states in r²SCAN, and a calculation can end in one that is up to 0.1 eV per atom above the lowest."], "structure": {"cell": {"a": 5.666, "b": 3.272, "c": 8.487, "beta": 103.17}, "sites": [["Ce", "2e", 0.1439, 0.25, 0.1902], ["Zr", "2e", 0.7326, 0.25, 0.4506], ["Ta", "2e", 0.3776, 0.25, 0.8629], ["N", "2e", 0.0617, 0.25, 0.6614], ["N", "2e", 0.5411, 0.25, 0.6576], ["N", "2e", 0.7497, 0.25, 0.0108]], "relaxed_in": "r²SCAN", "starting_structure": "a calculated one from the Alexandria database"}, "values": {"filled_shells": {"Ce 5d": {"electrons_per_atom": 1.8, "centre_eV": -3.99, "lower_mark_eV": -6.4, "upper_mark_eV": -1.0}, "Ce 4f": {"electrons_per_atom": 1.1, "centre_eV": -1.42, "lower_mark_eV": -4.6, "upper_mark_eV": -0.2}, "Zr 4d": {"electrons_per_atom": 2.4, "centre_eV": -3.7, "lower_mark_eV": -6.0, "upper_mark_eV": -0.7}, "Ta 5d": {"electrons_per_atom": 3.3, "centre_eV": -3.58, "lower_mark_eV": -6.2, "upper_mark_eV": -0.6}, "N 2p": {"electrons_per_atom": 4.0, "centre_eV": -4.65, "lower_mark_eV": -6.3, "upper_mark_eV": -2.9}}, "states_at_the_fermi_level_per_eV_per_atom": 0.31, "mean_states_per_eV_per_atom_in_ranges_from_the_fermi_level": {"−1.5 to 0 eV": 0.33, "−0.3 to 0 eV": 0.26, "0 to 0.3 eV": 0.58, "0 to 1.5 eV": 1.62}, "shares_at_the_fermi_level_percent": {"Ce 4f": 46, "Ta 5d": 24, "Zr 4d": 13, "Ce 5d": 7, "N 2p": 6, "the rest": 3}, "states_at_the_fermi_level_per_eV_per_atom_of_its_element": {"Ce 5d": 0.14, "Ce 4f": 0.87, "Zr 4d": 0.24, "Ta 5d": 0.45, "N 2p": 0.038}}, "ground_state": {"method": "r²SCAN", "program": "our DFT code", "energy_above_hull_meV_per_atom": 2, "magnetic_order": "none"}, "notes_on_the_results": {"notes": ["Within 1.5 eV of the Fermi level the density of states, per eV and atom and averaged over about 0.1 eV, is highest (3.86) at +0.65 eV. It stays above half of that from +0.38 to +0.88 eV. Within 1.5 eV of the Fermi level it is lowest (0.23) at −1.35 eV."]}, "run_times": {"this_property": ["Our DFT code, r²SCAN single point with density of states (12 atoms, 385 k-points, 1,920-point k-mesh for the density of states): 96 s on 16 vCPUs (Intel Xeon)."]}}